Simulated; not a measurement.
{"formula": "MnSc2TiO6", "space_group": "R3", "property": "electronic permittivity and Born charges", "method": {"name": "HSE06 perturbation theory, with the ions held, on the structure from r²SCAN+U (U = 1.7 eV on Mn and 1.4 eV on Ti), in its magnetic order", "program": "dft", "known_error": "In our tests of HSE06 on 15 magnetic insulators, beside four in which it gave no value or didn't finish, the electronic permittivity was typically 6% from the measured one, and no crystal's mean error was much over 10%, except in two compounds of Eu, whose values were 20 and 51% too high."}, "notes": ["The indices and the reflectance, at normal incidence, hold well below the gap and above the vibrations, and the polarisability is by Clausius and Mossotti's relation. A single permittivity is a mean over directions, and the single index and the reflectance follow from the mean electronic permittivity. The principal indices are listed lowest first, and the birefringence is their spread.", "Tensors have x along a and y in the plane of a and b, and a Born tensor is that of the atom at its site's listed position, with a row for each direction of the field. An element's sites are numbered in the structure's order.", "The structure's stability wasn't tested in HSE06.", "The remaining notes are on the crystal's structure and ground state.", "In our tests on oxides of divalent Mn or Ni, the gap in r²SCAN with a U was mostly too narrow, by up to 1.8 eV.", "r²SCAN+U can choose the wrong magnetic order, or give one to a crystal that really has none."], "structure": {"cell": {"a": 5.263, "c": 14.14}, "sites": [["Mn", "3a", 0, 0, 0], ["Sc", "3a", 0, 0, 0.2172], ["Sc", "3a", 0, 0, 0.7179], ["Ti", "3a", 0, 0, 0.5105], ["O", "9b", 0.0039, 0.3607, 0.7838], ["O", "9b", 0.0504, 0.6758, 0.2773]], "relaxed_in": "r²SCAN+U (U = 1.7 eV on Mn and 1.4 eV on Ti)", "starting_structure": "a calculated one from the Alexandria database"}, "values": {"electronic_permittivity": 4.53, "refractive_index": 2.13, "principal_refractive_indices": [2.087, 2.149, 2.149], "birefringence": 0.062, "reflectance_below_the_gap": 0.13, "electronic_polarisability_Å3_per_formula_unit": 14.6, "electronic_permittivity_tensor": [[4.62, 0, 0], [0, 4.62, 0], [0, 0, 4.36]], "born_charges_e": [{"site": "Mn", "mean": 2.49, "tensor": [[2.54, 0.2, 0], [-0.2, 2.54, 0], [0, 0, 2.38]]}, {"site": "Sc1", "mean": 3.8, "tensor": [[4.23, -0.08, 0], [0.08, 4.23, 0], [0, 0, 2.95]]}, {"site": "Sc2", "mean": 4.05, "tensor": [[3.87, -0.23, 0], [0.23, 3.87, 0], [0, 0, 4.42]]}, {"site": "Ti", "mean": 5.06, "tensor": [[5.29, -0.01, 0], [0.01, 5.29, 0], [0, 0, 4.58]]}, {"site": "O1", "mean": -2.62, "tensor": [[-3.33, -0.06, 0.89], [-0.15, -2.22, -0.35], [1.02, -0.48, -2.3]]}, {"site": "O2", "mean": -2.52, "tensor": [[-2.92, 0.3, 0.11], [0.3, -2.15, 0.46], [0.13, 0.48, -2.47]]}]}, "ground_state": {"method": "r²SCAN+U", "program": "dft", "energy_above_hull_meV_per_atom": 30, "magnetic_order": "antiferromagnetic"}, "run_times": {"this_property": ["HSE06 single point (20 atoms, 25 k-points, spin-polarised): 86 s on 16 vCPUs (Intel Xeon).", "HSE06 DFPT permittivity and Born charges with their ground state (20 atoms, 25 k-points, further k-points of its own for the field's response, spin-polarised): 3.1 min on 32 vCPUs (Intel Xeon).", "Together these used 2.0 vCPU-hours."]}}